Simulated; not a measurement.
{"molecule": "Nb(vinyl)F4", "what": "The cross section and rate for the ionisation of tetrafluoro(vinyl)niobium by electrons, with its polarisability, in the gas", "formula": "C2H3F4Nb", "ligands": {"vinyl": "vinyl"}, "about": "Each species is calculated as one molecule in vacuum, in its lowest form found. Molecules are chosen to fill series, and some have never been made.", "series": ["The ions of NbF4X, in the gas"], "method": {"structure": "The lowest form found of the neutral, a singlet, from starts that the learned potential OrbMol-v2 proposed. It was relaxed in ωB97X-D3(BJ), in PySCF.", "cross_section": "The binary-encounter-Bethe (BEB) model of Kim and Rudd (Phys. Rev. A 50, 3954), a formula with no fitted constant, on the binding and kinetic energies of Hartree–Fock orbitals from PySCF 2.15.1. Those are in def2-TZVP. The level with the largest share (100%) of the orbital that ωB97X-D3(BJ)'s ion lacks is moved to ωB97M-V's vertical ionisation energy, as is any that lies above that, and the others keep Hartree–Fock's energies, which are often too deep. The rates depend strongly on those levels, so they're rougher than the peak. It's the total over all the ions that a collision gives, but leaves out excitation followed by autoionisation. Orbitals of like energies are listed together. Atoms beyond Ne have that basis uncontracted, and SBKJC core potentials, after Huo and Kim (Chem. Phys. Lett. 319, 576). Ionisation from those cores is left out.", "on_G₀W₀'s_levels": "The same sum, on ωB97X-D3(BJ)'s orbitals in that basis, with their binding energies from PySCF's G₀W₀ (density-fitted, by analytic continuation), and with no level moved. Each estimates a band of the photoelectron spectrum, without spin–orbit coupling, though beyond about 20 eV a real band often breaks up into satellites. Levels that DFT puts deeper than 40 eV only keep DFT's energies, and are marked so. A level's make-up is Löwdin's, in the free atoms' orbitals.", "dipole_and_polarisability": "ωB97M-V without its VV10 term, in PySCF, with all electrons in x2c-TZVPPall and diffuse functions. The polarisability is the electronic part alone, from the dipole in small static fields."}, "checks_against_measurements": ["On 1 measured peak cross section of a transition metal's compound, BEB on Hartree–Fock's levels is off by 0.30 Å² (2.0%), but that is too few to judge. BEB on G₀W₀'s levels is off by 9.7%.", "The rates, and the cross sections away from the peak, aren't checked.", "On 23 measured first photoelectron bands of transition metals' compounds (mostly closed shells), G₀W₀ is off by a mean of 0.25 eV (2.6%) and at most 0.7 eV, which passes the limit of 5% that was set beforehand. Their deeper levels aren't checked.", "On 16 measured polarisabilities (of hydrides, halides, three metallocenes and OsO4), ωB97M-V is off by a mean of 0.31 Å³ (3.6%), which passes the limit of 6% that was set beforehand, as do its trends. It had no case like this one, so this counts as unchecked."], "vertical_ionisation_energy_eV": {"ωB97M-V": 11.04, "PBE0-D3(BJ)": 11.03, "r²SCAN-D4": 10.93, "B2GP-PLYP-D3(BJ)": 11.1, "CCSD(T)": 11.28}, "Hartree–Fock_orbitals_[binding_eV,kinetic_eV,electrons]": [[11.5, 27.0, 2, "moved to the ionisation energy"], [12.8, 38.3, 2], [16.2, 46.2, 2], [17.2, 68.3, 2], [17.3, 86.4, 4], [17.6, 83.0, 2], [17.8, 73.3, 2], [18.1, 84.1, 2], [18.2, 64.1, 2], [18.4, 75.4, 2], [19.1, 63.7, 2], [19.4, 76.7, 6], [20.3, 78.5, 2], [22.1, 34.9, 2], [29.0, 41.4, 2], [41.7, 105.8, 4], [42.9, 104.7, 4], [51.4, 48.4, 6], [80.5, 31.3, 2], [306.6, 435.9, 4], [715.7, 1013.4, 8]], "BEB_cross_section_Å²": {"12 eV": 0.11, "15 eV": 0.604, "20 eV": 1.89, "30 eV": 5.41, "50 eV": 9.06, "70 eV": 10.5, "100 eV": 11.1, "200 eV": 9.93, "500 eV": 6.42, "1000 eV": 4.06}, "its_peak": {"eV": 104, "Å²": 11.1}, "BEB_rate_coefficient_for_Maxwellian_electrons_m³_per_s": {"kT = 2 eV": {"value": 8.9e-17, "with_the_methods'_highest_and_lowest_ionisation_energies": [7.9e-17, 9.3e-17]}, "kT = 3 eV": {"value": 9.1e-16, "with_the_methods'_highest_and_lowest_ionisation_energies": [8.5e-16, 9.4e-16]}, "kT = 5 eV": {"value": 7.7e-15, "with_the_methods'_highest_and_lowest_ionisation_energies": [7.4e-15, 7.8e-15]}, "kT = 10 eV": {"value": 5.2e-14, "with_the_methods'_highest_and_lowest_ionisation_energies": [5.1e-14, 5.3e-14]}}, "on_G₀W₀'s_levels": {"G₀W₀_levels_[binding_eV,kinetic_eV,electrons,make-up]": [[11.3, 30.0, 2, "92% C 2p"], [11.6, 40.4, 2, "50% C 2p"], [14.4, 63.5, 2, "53% F 2p, 29% C 2p"], [14.8, 90.0, 4, "98% F 2p"], [15.0, 82.8, 4, "92% F 2p"], [15.5, 61.7, 2, "56% F 2p, 30% C 2p"], [15.7, 82.5, 4, "94% F 2p"], [16.1, 62.5, 2, "61% F 2p, 21% C 2p"], [16.7, 76.9, 4, "78% F 2p"], [16.9, 48.4, 2, "36% F 2p, 34% C 2p"], [17.0, 70.1, 2, "77% F 2p, 22% Nb 4d"], [17.5, 78.8, 2, "78% F 2p"], [19.6, 35.5, 2, "32% C 2s, 30% H 1s"], [24.9, 42.1, 2, "66% C 2s"], [35.7, 109.2, 4, "90% F 2s"], [36.6, 106.2, 4, "86% F 2s"], [45.5, 46.6, 6, "92% Nb 4p", "DFT's"], [70.5, 31.3, 2, "96% Nb 4s", "DFT's"], [280.4, 435.4, 4, "99% C 1s", "DFT's"], [674.1, 1012.9, 8, "100% F 1s", "DFT's"]], "BEB_cross_section_Å²": {"12 eV": 0.109, "15 eV": 0.705, "20 eV": 3.05, "30 eV": 7.27, "50 eV": 11.4, "70 eV": 12.9, "100 eV": 13.5, "200 eV": 11.8, "500 eV": 7.52, "1000 eV": 4.72}, "its_peak": {"eV": 98, "Å²": 13.5}, "BEB_rate_coefficient_for_Maxwellian_electrons_m³_per_s": {"kT = 2 eV": 1.2e-16, "kT = 3 eV": 1.3e-15, "kT = 5 eV": 1.1e-14, "kT = 10 eV": 7e-14}, "agreement": "Its first level, at 11.25 eV, is 2% above ωB97M-V's vertical ionisation energy. Its peak is 21% above that on Hartree–Fock's levels, and its rate at kT = 3 eV is 41% above theirs."}, "in_ωB97M-V": {"dipole_moment_D": 2.07, "mean_polarisability_Å³": 10.1}, "atoms_in_ωB97X-D3(BJ)_Å": "Nb 0.000 0.000 0.000; C 0.069 0.677 -2.983; C -0.353 -0.199 -2.072; H -0.138 0.535 -4.042; H 0.631 1.565 -2.712; H -0.918 -1.074 -2.387; F -1.278 0.904 0.977; F -0.931 -1.618 0.155; F 1.544 -0.758 0.670; F 0.897 1.595 -0.406", "run_times": ["ωB97X-D3(BJ) relaxations of a neutral species, with its vibrations, and its single points in four functionals and with spin–orbit coupling, and its ions at that structure, its Hartree–Fock orbitals and its dipole in small fields, in PySCF (10 atoms): 817 s on 8 vCPUs (Intel Xeon).", "ωB97X-D3(BJ) single points of a neutral and its cation, with the neutral's Hartree–Fock orbitals and G0W0 levels, in PySCF (10 atoms): 52 s on 8 vCPUs (Intel Xeon)."]}